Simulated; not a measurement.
{"formula": "YPtIn", "space_group": "P-62m", "property": "phonon-limited electrical resistivity", "method": {"name": "Harmonic phonons and their coupling to the electrons by linear response in r²SCAN, without spin–orbit coupling, and then the Boltzmann equation, whose result our own script scales to the converged plasma energy", "program": "dft", "known_error": "In our tests it gave 0.35 to 1.6 times the measured resistivities of 37 compounds, and typically 0.85 times."}, "notes": ["The mesh of phonons stands for a supercell 12 Å wide. The electrons' smearing of 0.4 eV, with which the phonons were calculated, can hide a weak charge-density wave. For the sums over the Fermi surface, the phonons and their coupling were interpolated onto a much denser mesh.", "The resistivity that is given without an axis is the inverse of the conductivity's mean over directions, the mean free path is a mean too, and the plasma energy a root mean square.", "In our tests on 20 superconductors, λ in r²SCAN was typically 1.5 times the value inferred from experiment."], "caution": "Some of these results are doubtful; see the notes after them.", "values": {"resistivity_300K_microohm_cm": 44, "resistivity_by_axis_300K_microohm_cm": {"a": 70, "c": 25}, "resistivity_rise_300K_percent_per_K": 0.35, "resistivity_77K_microohm_cm": 8.4, "resistivity_of_8nm_wire_along_best_of_three_axes_300K_microohm_cm": 30, "current_weighted_mean_free_path_300K_nm": 4.6, "drude_lifetime_300K_fs": 7.1, "electronic_thermal_conductivity_by_wiedemann_franz_300K_W_per_m_K": 17, "plasma_energy_eV": 4.0, "plasma_energy_by_axis_eV": {"a": 3.2, "c": 5.2}, "root_mean_square_fermi_speed_1e6_m_per_s": 0.38, "states_of_both_spins_at_fermi_level_per_eV_per_atom": 0.89, "electron_phonon_coupling_lambda": 0.66, "transport_electron_phonon_coupling": 0.62, "phonon_energy_below_which_half_of_the_transport_coupling_lies_meV": 13, "phonon_energy_below_which_half_of_the_resistivity_at_77K_lies_meV": 11}, "structure": {"cell": {"a": 7.642, "c": 3.858}, "sites": [["Y", "3f", 0.4067, 0, 0], ["Pt", "1a", 0, 0, 0], ["Pt", "2d", "1/3", "2/3", 0.5], ["In", "3g", 0.7404, 0, 0.5]], "relaxed_in": "r²SCAN", "starting_structure": "a calculated one from the Materials Project"}, "ground_state": {"method": "r²SCAN", "program": "dft", "energy_above_hull_meV_per_atom": 0, "magnetic_order": "none"}, "notes_on_the_results": {"notes": ["The density of states is averaged over much less than 0.1 eV, and a mean over that range differs from it.", "In μΩ cm, the resistivity is 1207 times the transport coupling, λ_tr, over the square of the plasma energy in eV, times 0.98 for how fully 300 K excites the phonons, and times 0.93 for the rest: the current favours the states that scatter least, and the bands change within kT of the Fermi level. The rise with temperature and the value at 77 K are by Ziman's formula, which at 77 K lay 10 to 80% above the full Boltzmann equation in our tests.", "The wire is a square one along c, the best of three directions at right angles, whose walls scatter every electron diffusely. Wires in other directions may differ: in our two tests on cubic metals, they gave up to 7% more in NiAl, and about twice as much in ReO₃.", "The mean free path isn't scaled to the converged plasma energy, and its convergence with the mesh for the Fermi surface wasn't checked. With an eighth of the points on the mesh for the Fermi surface, the resistivity comes out 1% higher, and the wire's differs by 1%. The full mesh's density of states is within 3% of the converged one. The phonons' own mesh wasn't refined. At q = (0, 0, 0.5) and q = (0.5, 0, 0.5) in the reciprocal axes of the cell that is given, where a distortion would double the primitive cell, the phonons are merely interpolated, so an instability there could be missed.", "The Fermi level lies on a narrow peak, where the density of states is 39% above its mean over about 0.2 eV either way. The smeared phonons don't feel that peak, and scattering would wash it out, so λ may be too high. Spin–orbit coupling is left out, which may matter with Pt.", "The remaining notes are on the crystal's structure and ground state.", "Learned potentials relaxed some other structures of this formula and put them higher, and DFT didn't calculate them, so one may still be lower."]}, "run_times": {"this_property": ["r²SCAN single point, 2 runs (9 atoms): 10 s (54 k-points) and 17 s (637 k-points) on 4 vCPUs (AMD EPYC).", "r²SCAN relaxation (9 atoms, 250 k-points, 7 steps): 27 s on 4 vCPUs (AMD EPYC).", "r²SCAN relaxation (9 atoms, 637 k-points, 5 steps): 16 s on 16 vCPUs (AMD EPYC).", "r²SCAN DFPT electron–phonon coupling with its ground state, Boltzmann resistivity and Eliashberg equations (9 atoms, 324 k-points, 12-point q-mesh, 6,144-point fine k- and q-mesh): 12 min on 60 vCPUs (Intel Xeon).", "Together these used 12 vCPU-hours."]}}